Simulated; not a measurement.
{"formula": "Ag2ZnAlF7", "space_group": "Imma", "property": "surface energy and band edges", "of": {"face": "(0 0 1)", "terminations": ["F, with 2 F at 0.57 Å beneath it as cut", "4 F, with Ag2Al2 at 0.55 Å beneath it as cut"]}, "method": {"name": "r²SCAN on a slab, with HSE06 for the band edges that are marked so", "program": "dft", "known_error": "In our tests on ten faces, ionisation energies were on average 0.4 eV off in HSE06 and 0.8 in r²SCAN, and up to 1.1 and 1.7 too low (MgO), and seven faces' affinities 0.3 and 0.4 eV off on average, and up to 0.9 and 1.2; the surface energy is untested."}, "notes": ["The band edges are the crystal's own, and leave out the face's states in the gap, which either side may hold.", "The cut breaks 5.5 Zn–F (2.02 Å), 2.7 Ag–F (2.37 Å) and 2.7 Al–F (1.83 Å) bonds per nm², besides 8.2 Ag–F (2.73 to 2.87 Å) contacts, for the two new faces together.", "The slab's two sides differ, so its energy and stress are their means, and any pair of numbers is in the order of the terminations.", "The slab is bare and stoichiometric. A learned potential (PET-OMat) chose its cut and starting positions, from which r²SCAN relaxed it, with its middle held. A reconstruction may have been missed.", "The remaining notes are on the crystal's structure and ground state.", "r²SCAN puts Cu's and Ag's filled d levels too high, so such a compound's gap is typically 1 to 2 eV too narrow, and can close."], "caution": "Some of these results are doubtful; see the notes after them.", "structure": {"cell": {"a": 7.204, "b": 10.119, "c": 7.611}, "sites": [["Ag", "4a", 0, 0, 0], ["Ag", "4c", 0.25, 0.25, 0.25], ["Zn", "4d", 0.25, 0.25, 0.75], ["Al", "4b", 0, 0, 0.5], ["F", "4e", 0, 0.25, 0.8639], ["F", "8h", 0, 0.0868, 0.2893], ["F", "16j", 0.1801, 0.1105, 0.5718]], "relaxed_in": "r²SCAN", "starting_structure": "a calculated one from the Materials Cloud three-dimensional crystals database, as copied in the data set Massive Atomic Diversity", "slab": {"atoms": 110, "thickness_A": 19.0, "surface_cell": {"a": 7.2, "b": 10.12, "gamma": 90.0}}}, "values": {"mean_surface_energy_J_per_m2": 0.67, "ionisation_energy_eV": [7.06, 6.4], "electron_affinity_eV": [4.8, 4.14], "ionisation_energy_hse06_eV": [8.18, 7.5], "electron_affinity_hse06_eV": [4.31, 3.63], "filled_surface_states_above_valence_top_eV": 1.34, "mean_tensile_surface_stress_averaged_over_directions_N_per_m": 0.6, "outer_atoms_move_out_from_slab_middle_A": [{"F": 0.03}, {"F": 0.01}]}, "ground_state": {"method": "r²SCAN", "program": "dft", "energy_above_hull_meV_per_atom": 1, "magnetic_order": "none"}, "notes_on_the_results": {"notes": ["Relaxing moves F atoms by up to 1.1 Å, so the values are of a face that has rearranged, and may no longer end as it was cut."]}, "run_times": {"this_property": ["The learned potential PET-OMat, first guess at the structure, which DFT may not use (22 atoms): 9 s on 4 vCPUs (Intel Xeon).", "The learned potential PET-OMat, screening and relaxations of candidate slabs, 4 runs (at most 128 atoms): from 2.1 min (1 face) to 7.2 min (12 faces) on 16 vCPUs, summing to 17 min.", "r²SCAN single point, 17 runs: from 10 s (44 atoms, 30 k-points) to 3.1 min (66 atoms, 64 k-points, cell with vacuum) on 16 vCPUs, summing to 15 min.", "r²SCAN single point, 5 runs: from 15 s (22 atoms, 45 k-points) to 23 s (22 atoms, 108 k-points) on 4 vCPUs (AMD EPYC), summing to 95 s.", "r²SCAN relaxation in a fixed cell, 6 runs (cell with vacuum): from 22 s (66 atoms, 6 k-points, 6 steps) to 2.1 min (132 atoms, 6 k-points, 6 steps) on 16 vCPUs, summing to 6.7 min.", "r²SCAN single point with band energies, 3 runs (cell with vacuum): from 46 s (66 atoms, 9 k-points, bands at 13 k-points) to 3.3 min (132 atoms, 6 k-points, bands at 17 k-points) on 16 vCPUs, summing to 5.7 min.", "r²SCAN single point with band energies, 2 runs (22 atoms, bands at 1 k-point): 12 s (3×3×3 k-mesh) and 14 s (45 k-points) on 4 vCPUs (AMD EPYC).", "HSE06 single point with band energies (22 atoms, 45 k-points, bands at 1 k-point): 22 s on 16 vCPUs (Intel Xeon).", "HSE06 single point, 3 runs (cell with vacuum): from 27 s (44 atoms, 4 k-points) to 1.9 min (66 atoms, 6 k-points) on 16 vCPUs (AMD EPYC), summing to 3.8 min.", "Together these used 13 vCPU-hours.", "These runs were for 5 cuts of its faces together."]}}